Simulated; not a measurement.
{"formula": "BiTiSe2", "space_group": "P2/c", "property": "relaxed structure and formation energy", "method": {"name": "r²SCAN", "program": "dft", "known_error": "On compounds other than oxides and halides in our tests, it missed measured formation enthalpies by 0.06 eV per atom and volumes by 1.6% on average. Its competing phases and elements may have used any of our builds. Put on one zero, their energies agreed within 0.13 meV per atom in nine of ten, but about one magnetic run in fifty ended in another state."}, "notes": ["A learned potential took the relaxation's first steps, and DFT finished it. No distortion of lower symmetry was looked for, except any that an order of spins or orbitals brings, so the crystal may be unstable against one.", "The values with spin–orbit coupling rest on a further run, with no atom moved and the spins started along c. All the others leave it out.", "The hull is built from a list of measured and predicted phases of these elements, in the same method. Most of those were relaxed by a learned potential and then loosely by DFT, which in a few left the potential's cell as it was.", "In our tests the cohesive energies of 22 transition metals missed by 0.4 eV per atom on average, and a compound carries its elements' errors in proportion.", "Without spin–orbit coupling, which lowers free atoms of Tl, Pb, Bi and Po, the cohesive energy is too high.", "The states at the Fermi level are averaged over about 0.1 eV.", "Our list of phases has no other structure of this formula, so none was compared."], "caution": "Some of these results are doubtful; see the notes after them.", "values": {"formation_energy_eV_per_atom": -0.903, "energy_above_hull_meV_per_atom": 70, "cohesive_energy_eV_per_atom": 3.91, "band_gap_eV": 0.0, "states_at_fermi_level_per_eV_per_atom": 0.5, "unenhanced_sommerfeld_coefficient_mJ_per_K2_per_mol_of_atoms": 1.17, "density_g_per_cm3": 6.94, "volume_Å3_per_atom": 24.83, "magnetic_order": "antiferromagnetic", "kind_of_order_is_decided_in_this_method": false, "net_moment_μB_per_formula_unit": 0.0, "formation_energy_with_spin_orbit_eV_per_atom": -0.911, "band_gap_with_spin_orbit_eV": 0.0, "states_at_fermi_level_with_spin_orbit_per_eV_per_atom": 0.56, "dimensions_of_bonding": 3, "is_polar": false, "nearest_neighbours_Å": {"Ti–Se": 2.55, "Bi–Se": 2.97}, "neighbours": {"Bi": "2 Se at 2.97 Å (169° apart) and 4 Bi (2 at 3.33 and 2 at 3.56 Å)", "Ti": "6 Se (2 at 2.55 and 4 at 2.57 Å) [TiSe₆ octahedron]", "Se": "3 Ti (1 at 2.55 and 2 at 2.57 Å) and 1 Bi at 2.97 Å"}, "shortest_distances_of_other_pairs_Å": {"Ti–Ti": 3.56}, "lowest_mixture_of_other_formulas": [{"formula": "TiSe2", "space_group": "P-3m1", "share_of_atoms": 0.75, "formation_energy_eV_per_atom": -1.297, "structure_is_from": "the Materials Project"}, {"formula": "Bi", "share_of_atoms": 0.25}], "energy_above_that_mixture_meV_per_atom": 70}, "structure": {"cell": {"a": 9.227, "b": 3.558, "c": 6.231, "beta": 103.81}, "sites": [["Bi", "2e", 0, 0.1648, 0.25], ["Ti", "2f", 0.5, 0.7477, 0.25], ["Se", "4g", 0.3303, 0.2444, 0.3576]], "relaxed_in": "r²SCAN", "before_relaxation": {"source": "a calculated one from the Alexandria database", "space_group": "P2/c", "cell": {"a": 9.339, "b": 3.561, "c": 6.154, "beta": 103.41}, "sites": [["Bi", "2e", 0, 0.1882, 0.25], ["Ti", "2f", 0.5, 0.7495, 0.25], ["Se", "4g", 0.3296, 0.2467, 0.3567]]}}, "notes_on_the_results": {"notes": ["Through its 6 Se, Ti shares edges with 6 Ti. That count leaves out Bi.", "The formation energy is relative to rhombohedral Bi, ω-Ti (lower in r²SCAN than its usual form) and trigonal Se.", "The magnetic order is undecided, since the lowest states are too close to rank with confidence. DFT often gives a metal weak moments that the real one lacks, so this one's may not be real.", "In its magnetic order, a distortion strains the crystal by up to 0.5% and shifts atoms by up to 0.03 Å, which is averaged out in the structure that is given.", "The moments vanish in a run with spin–orbit coupling, so the magnetic order that is given may exist only without it."]}, "run_times": {"relaxation_and_ground_state": ["The learned potential PET-MAD, first guess at the structure, which DFT may not use (8 atoms): 14 s on 4 vCPUs (AMD EPYC).", "r²SCAN single point, 8 runs (8 atoms): from 11 s (48 k-points, spin-polarised) to 1.8 min (150 k-points, spin-polarised, light settings) on 4 vCPUs, summing to 4.4 min.", "r²SCAN single point, 17 runs: from 8 s (8 atoms, 432 k-points) to 49 s (16 atoms, 216 k-points, spin-polarised) on 16 vCPUs, summing to 5.5 min.", "r²SCAN relaxation, 9 runs: from 17 s (8 atoms, 180 k-points, spin-polarised, 6 steps) to 2.5 min (16 atoms, 216 k-points, spin-polarised, 8 steps) on 16 vCPUs (AMD EPYC), summing to 11 min.", "r²SCAN single point with band energies (16 atoms, 216 k-points, bands at 312 k-points, spin-polarised): 2.3 min on 16 vCPUs (AMD EPYC).", "r²SCAN single point with density of states (16 atoms, 48 k-points, 384-point k-mesh for the density of states, spin-polarised): 61 s on 16 vCPUs (AMD EPYC).", "r²SCAN+SOC single point with density of states, 2 runs (16 atoms, 48 k-points, 384-point k-mesh for the density of states): 2.3 to 3.2 min each on 16 vCPUs (AMD EPYC).", "r²SCAN+SOC single point with density of states (16 atoms, 48 k-points, 384-point k-mesh for the density of states): 21 min on 32 vCPUs (Intel Xeon).", "Together these used 18 vCPU-hours."]}}